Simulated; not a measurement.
{"formula": "RbSO2F", "space_group": "P2_1/m", "property": "elastic stiffness", "method": {"name": "r²SCAN, from the stresses under strains of about 1% with the atoms relaxed, at 0 K", "program": "dft", "known_error": "In our tests of r²SCAN on semiconductors and insulators without moments, the bulk modulus was typically 6% from the measured one (167 crystals), and the shear modulus 4%, mostly too high (57)."}, "notes": ["The constants are the independent ones, in Voigt's notation, with x along a and y in the plane of a and b.", "The first three moduli are a polycrystal's, as Hill's means of Reuss's and Voigt's bounds, and they give the sound speeds and the Debye temperature. The hydrostatic bulk modulus is a single crystal's, in the limit of zero pressure. The minimum conductivity is Cahill's estimate of what vibrations alone would carry in the same solid fully disordered, at high temperature, and isn't the crystal's.", "An elastically stable crystal can still have unstable vibrations.", "The remaining notes are on the crystal's structure and ground state.", "The gap in r²SCAN is typically 20 to 30% too narrow, by our tests."], "structure": {"cell": {"a": 4.78, "b": 5.918, "c": 7.058, "beta": 106.19}, "sites": [["Rb", "2e", 0.1623, 0.25, 0.2852], ["S", "2e", 0.3966, 0.25, 0.8243], ["O", "4f", 0.3308, 0.0447, 0.7026], ["F", "2e", 0.7831, 0.25, 0.8737]], "relaxed_in": "r²SCAN", "starting_structure": "a calculated one from the Materials Project"}, "values": {"bulk_modulus_GPa": 17.8, "shear_modulus_GPa": 9.1, "young_modulus_GPa": 23.3, "poisson_ratio": 0.28, "elastically_stable": true, "elastic_constants_GPa": {"C11": 36.6, "C12": 19.5, "C13": 7.4, "C22": 32.5, "C23": 6.2, "C33": 30.5, "C44": 6.0, "C55": 6.4, "C66": 15.0, "C15": 1.5, "C25": 0.4, "C35": 2.9, "C46": 1.2}, "density_g_per_cm3": 2.92, "hydrostatic_bulk_modulus_GPa": 17.1, "bulk_modulus_bounds_GPa": [17.1, 18.4], "shear_modulus_bounds_GPa": [8.3, 9.9], "universal_anisotropy_index": 1.1, "bulk_over_shear_modulus": 1.96, "young_moduli_along_x_y_z_GPa": [24.3, 21.9, 27.7], "linear_compressibilities_along_x_y_z_per_TPa": [12.8, 18.0, 27.6], "longitudinal_sound_speed_km_per_s": 3.2, "transverse_sound_speed_km_per_s": 1.76, "mean_sound_speed_km_per_s": 1.97, "debye_temperature_K": 219, "minimum_lattice_thermal_conductivity_W_per_m_K": 0.52}, "ground_state": {"method": "r²SCAN", "program": "dft", "energy_above_hull_meV_per_atom": 53, "magnetic_order": "none"}, "run_times": {"this_property": ["r²SCAN relaxation in a fixed cell for the elastic constants, 9 runs (10 atoms, 96 k-points): from 7 s (7 steps) to 16 s (8 steps) on 16 vCPUs (AMD EPYC), summing to 1.8 min."]}}